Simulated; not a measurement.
{"material": "amorphous SiO₂/largely crystalline HfO₂ with an oxide layer of 50% Ga and 50% Sn, at 3.6×10¹⁴ cations/cm²", "family": "thinner and thicker dipole layers between amorphous silica and largely crystalline hafnia", "design": {"dopant": "Sn", "codopant": "Ga", "share": 50, "cations": 4}, "added_cations_1e14_per_cm2": {"Ga": 1.81, "Sn": 1.81}, "method": "Learned potentials made this structure. NEP89 quenched the two films, and PET-MAD relaxed them, and then, with every mass set to 25 u, melted the middle of the stack at 5000 K, held it at 3200 K for 4.5 ps, cooled it to 1400 K in 9 ps and then to 100 K, and relaxed it. r²SCAN at 500 eV (PAW, Γ point, dipole correction) then relaxed it for up to 12 steps, towards 0.12 eV/Å. Atoms tagged 0 stayed where the potentials put them, and those tagged 2 moved as one body. The undoped stacks' and crystalline oxides' values were calculated beforehand in the DFT code, with the same PAW files. A threshold shift is the vacuum step of a blank, which is the same stack with a layer of HfO₂, less this stack's. The blank's layer has as many cations as this one. What HSE06 adds to the blank is taken from a blank with eight. No cell was tested for whether bonds still join the silica to the hafnia.", "check_against_measurements": "At this dose the method failed its check. With La, Al and Y, mean shifts from the blank were 0.165 V off, where predicting no shift gives 0.166, though the three came out in the measured order. From the stack with no layer, which wasn't the check's zero, they were 0.05 V off. The measured values were interpolated or scaled from other doses, and the other elements and quantities are unchecked at this one. No measured shift was compared for Ga. No measured shift was compared for Sn.", "limits": "There is no silicon channel, gate metal or fixed charge, and the layer was put at the interface by hand. The potentials have no explicit long-range electrostatics. PET-MAD's energies favour large dipoles more than r²SCAN's do, so it probably exaggerates differences between layers. The slab's free faces can set its gap. The melt's height is fixed by an assumed volume for each oxide, which the added thickness mostly repeats.", "note": "This is one small glass. Its step scatters from glass to glass by 0.6 to 1.2 V, depending on the layer, so only the mean of many is a prediction. A state's shares are as the DFT code divides it among the atoms, and another division would give other shares.", "zero_of_the_shifts": "The blank only adds HfO₂ to HfO₂, which should shift nothing, yet its vacuum step lies 0.21 ± 0.05 V from that of the stack with no layer, for an unknown cause. So the zero of these shifts is unsure by about that much, and those from the blank were mostly more negative than the measured ones.", "threshold_shift_of_all_cells_V": {"mean": 0.028, "standard_error": 0.079, "cells": 119, "mean_from_the_stack_with_no_layer": 0.277}, "r2SCAN": {"vacuum_step_hafnia_less_silica_eV": -1.425, "slab_gap_eV": 1.335, "highest_filled_state_shares": {"Si": 0.0, "O": 0.95, "Hf": 0.04, "Sn": 0.0, "Ga": 0.0}, "lowest_empty_state_shares": {"Si": 0.01, "O": 0.49, "Hf": 0.01, "Sn": 0.48, "Ga": 0.0}, "threshold_shift_V": 0.193, "largest_force_left_eV_per_angstrom": 0.357, "dopants": {"Ga": {"effective_coordination_number": 4.19, "oxygen_bond_angstrom": 1.898, "share_of_its_oxygens_on_Si": 0.11, "share_of_its_oxygens_on_Hf": 0.89}, "Sn": {"effective_coordination_number": 3.9, "oxygen_bond_angstrom": 1.947, "share_of_its_oxygens_on_Si": 0.43, "share_of_its_oxygens_on_Hf": 0.43}}, "Si_O_Si_bridges": 44, "oxygens_on_one_Si": 8, "O_O_bonds": 0}, "structure_from_the_learned_potentials": {"cell_angstrom": [10.5, 10.5, 28.0], "elements": "Si Si O O Si O Si O Si Si O O O O O O Si O O Si O O Si O O O O O Si O O O O Si O O Si Si O O Si O Si Si O O Si Si O O O O O O Si O O O O O O O Si O O Si O Si Si O O Si O O O Hf Hf O Hf Hf O Hf Hf O O O O O O Hf O O O O O O O O O Hf Hf O O O Hf Hf O O O Hf O O O O Hf O Hf O O Hf Hf O Hf Hf Hf Hf O O O O O Hf O Hf O O O O O Hf O O O Hf O Sn Ga O Ga Sn O O O O O", "tags": "10101111000111100010000110110000000110011110001110101001110001100001000111221222111212212211122122212112111212222121112212112121112222112121112211111111111", "positions_angstrom": [[9.555, 5.17, 11.298], [3.743, 7.962, 6.315], [5.556, 8.287, 12.707], [6.683, 7.696, 8.21], [8.639, 5.962, 14.064], [9.259, 7.479, 14.146], [5.462, 9.497, 13.813], [2.733, 5.641, 9.36], [7.82, 4.75, 7.368], [2.595, 2.684, 7.644], [5.491, 1.182, 6.481], [2.41, 2.663, 11.843], [1.231, 9.197, 15.439], [6.233, 0.305, 13.24], [7.82, 8.907, 11.488], [7.615, 5.301, 8.886], [2.109, 6.927, 8.624], [10.08, 1.79, 8.48], [6.195, 6.962, 10.578], [6.416, 6.373, 9.094], [4.412, 10.348, 8.443], [3.906, 3.559, 7.963], [4.159, 0.345, 6.907], [9.171, 0.135, 12.893], [5.721, 9.659, 10.415], [9.396, 4.462, 7.204], [2.958, 7.398, 17.138], [4.167, 1.236, 10.588], [6.806, 7.455, 6.598], [1.114, 6.364, 7.492], [6.284, 1.548, 8.978], [2.072, 2.208, 9.08], [2.573, 7.153, 5.462], [4.028, 4.717, 9.084], [5.128, 5.672, 8.431], [9.352, 3.693, 10.462], [10.18, 7.941, 9.729], [6.64, 1.864, 7.412], [7.368, 5.939, 6.342], [0.447, 5.042, 12.136], [1.125, 1.837, 12.44], [8.424, 5.522, 12.444], [8.897, 10.122, 11.392], [9.496, 8.738, 6.67], [3.752, 9.564, 6.015], [1.523, 3.654, 6.971], [3.141, 2.467, 10.437], [9.655, 2.086, 10.081], [4.128, 3.801, 10.398], [0.493, 5.216, 5.275], [7.383, 5.739, 15.049], [6.892, 3.44, 7.135], [0.322, 1.575, 11.065], [9.544, 8.254, 8.231], [1.056, 6.641, 5.9], [9.661, 6.492, 10.3], [10.057, 9.271, 10.63], [8.511, 0.952, 10.469], [3.296, 7.754, 7.879], [2.926, 1.389, 6.754], [8.011, 1.134, 7.015], [1.301, 7.842, 9.628], [0.58, 4.45, 13.678], [10.473, 7.84, 5.718], [5.292, 7.533, 5.982], [9.605, 1.288, 6.986], [10.063, 10.273, 6.605], [5.235, 0.471, 9.665], [0.107, 3.94, 6.267], [7.954, 8.522, 6.128], [10.096, 2.412, 5.878], [6.303, 8.439, 11.296], [0.744, 3.87, 17.229], [5.809, 9.14, 18.988], [1.905, 3.954, 20.908], [8.624, 0.453, 22.29], [7.056, 2.385, 17.15], [4.623, 7.459, 20.715], [3.378, 0.456, 22.3], [6.038, 2.205, 21.19], [6.51, 9.221, 15.075], [7.882, 0.272, 14.404], [1.845, 5.685, 17.41], [9.875, 3.958, 20.704], [0.494, 2.231, 19.157], [9.874, 0.456, 20.708], [4.674, 2.209, 22.666], [3.365, 10.365, 16.789], [4.623, 0.459, 20.712], [0.791, 5.706, 21.19], [6.128, 0.477, 17.192], [8.564, 1.976, 18.458], [5.763, 7.383, 17.082], [9.872, 7.457, 20.705], [1.904, 7.458, 20.91], [5.748, 2.267, 19.042], [9.922, 2.208, 22.664], [7.482, 9.206, 22.714], [7.481, 5.701, 22.719], [7.004, 9.034, 17.14], [6.038, 9.206, 21.192], [2.407, 2.085, 15.566], [5.753, 5.675, 19.024], [2.231, 2.206, 22.725], [9.546, 7.429, 18.598], [9.817, 0.424, 18.628], [8.36, 4.008, 17.048], [2.232, 9.206, 22.724], [0.535, 9.113, 19.085], [3.376, 7.456, 22.302], [7.153, 0.455, 20.898], [4.624, 3.963, 20.714], [1.903, 0.456, 20.912], [3.305, 9.21, 18.971], [0.791, 2.205, 21.193], [3.935, 9.65, 14.166], [7.143, 5.693, 17.083], [3.183, 5.64, 18.947], [9.923, 9.202, 22.664], [8.627, 7.452, 22.291], [9.699, 3.923, 18.548], [7.48, 2.203, 22.713], [4.501, 0.411, 18.473], [4.424, 7.407, 18.601], [0.79, 9.205, 21.193], [1.879, 9.106, 17.481], [7.154, 3.956, 20.9], [8.854, 9.831, 15.995], [5.81, 3.978, 17.0], [0.406, 2.832, 13.487], [7.15, 7.454, 20.906], [3.376, 3.955, 22.301], [9.922, 5.703, 22.661], [8.626, 3.953, 22.289], [0.51, 5.742, 19.031], [8.297, 7.42, 16.964], [4.673, 5.706, 22.676], [8.518, 9.315, 18.628], [2.23, 5.706, 22.721], [4.443, 3.98, 18.523], [7.621, 1.934, 15.327], [8.493, 5.707, 18.793], [4.675, 9.208, 22.67], [6.036, 5.703, 21.197], [0.825, 0.542, 17.318], [2.462, 0.182, 14.885], [1.714, 2.227, 17.377], [0.372, 7.425, 17.012], [10.008, 8.397, 15.504], [3.603, 3.728, 14.827], [1.923, 4.883, 14.448], [3.292, 2.174, 18.387], [3.304, 4.425, 16.793], [1.61, 0.493, 13.132], [9.837, 4.965, 14.568]]}, "structure_after_r2SCAN": {"cell_angstrom": [10.5, 10.5, 28.0], "elements": "Si Si O O Si O Si O Si Si O O O O O O Si O O Si O O Si O O O O O Si O O O O Si O O Si Si O O Si O Si Si O O Si Si O O O O O O Si O O O O O O O Si O O Si O Si Si O O Si O O O Hf Hf O Hf Hf O Hf Hf O O O O O O Hf O O O O O O O O O Hf Hf O O O Hf Hf O O O Hf O O O O Hf O Hf O O Hf Hf O Hf Hf Hf Hf O O O O O Hf O Hf O O O O O Hf O O O Hf O Sn Ga O Ga Sn O O O O O", "tags": "10101111000111100010000110110000000110011110001110101001110001100001000111221222111212212211122122212112111212222121112212112121112222112121112211111111111", "positions_angstrom": [[9.416, 5.117, 11.09], [3.743, 7.962, 6.315], [5.554, 8.124, 12.645], [6.683, 7.696, 8.21], [8.554, 5.871, 13.902], [9.078, 7.41, 14.025], [5.407, 9.287, 13.764], [2.734, 5.638, 9.361], [7.82, 4.75, 7.368], [2.595, 2.684, 7.644], [5.491, 1.182, 6.481], [2.458, 2.552, 11.874], [1.095, 8.904, 15.337], [6.135, 0.14, 13.254], [7.823, 8.853, 11.497], [7.615, 5.301, 8.886], [2.109, 6.927, 8.624], [10.08, 1.79, 8.48], [6.216, 6.919, 10.575], [6.416, 6.373, 9.094], [4.412, 10.348, 8.443], [3.906, 3.559, 7.963], [4.159, 0.345, 6.907], [9.147, 0.096, 12.882], [5.737, 9.638, 10.411], [9.396, 4.462, 7.204], [2.874, 7.163, 17.068], [4.191, 1.219, 10.588], [6.806, 7.455, 6.598], [1.114, 6.364, 7.492], [6.284, 1.548, 8.978], [2.072, 2.208, 9.08], [2.573, 7.153, 5.462], [4.028, 4.717, 9.084], [5.128, 5.672, 8.431], [9.194, 3.638, 10.333], [10.178, 7.935, 9.704], [6.64, 1.864, 7.412], [7.368, 5.939, 6.342], [0.359, 4.917, 11.848], [1.13, 1.753, 12.396], [8.35, 5.413, 12.307], [8.89, 10.071, 11.376], [9.496, 8.738, 6.67], [3.752, 9.564, 6.015], [1.523, 3.654, 6.971], [3.16, 2.438, 10.415], [9.589, 2.049, 10.036], [4.1, 3.796, 10.406], [0.493, 5.216, 5.275], [7.35, 5.498, 14.899], [6.892, 3.44, 7.135], [0.269, 1.641, 11.061], [9.544, 8.254, 8.231], [1.056, 6.641, 5.9], [9.584, 6.494, 10.221], [10.073, 9.244, 10.643], [8.496, 0.883, 10.443], [3.296, 7.754, 7.879], [2.926, 1.389, 6.754], [8.011, 1.134, 7.015], [1.293, 7.815, 9.649], [0.505, 4.441, 13.37], [10.473, 7.84, 5.718], [5.292, 7.533, 5.982], [9.605, 1.288, 6.986], [10.063, 10.273, 6.605], [5.252, 0.454, 9.655], [0.107, 3.94, 6.267], [7.954, 8.522, 6.128], [10.096, 2.412, 5.878], [6.311, 8.396, 11.259], [0.783, 3.632, 17.065], [5.686, 8.879, 18.853], [1.793, 3.683, 20.798], [8.513, 0.182, 22.179], [6.985, 2.13, 17.064], [4.511, 7.188, 20.604], [3.266, 0.184, 22.189], [5.927, 1.934, 21.079], [6.437, 8.98, 15.018], [7.823, 0.06, 14.359], [1.722, 5.523, 17.415], [9.764, 3.686, 20.593], [0.391, 1.994, 19.027], [9.762, 0.185, 20.597], [4.562, 1.937, 22.555], [3.236, 10.13, 16.647], [4.512, 0.188, 20.601], [0.68, 5.434, 21.079], [6.042, 0.227, 17.101], [8.481, 1.735, 18.377], [5.709, 7.103, 16.985], [9.761, 7.185, 20.594], [1.792, 7.186, 20.799], [5.648, 2.016, 18.919], [9.81, 1.937, 22.553], [7.37, 8.935, 22.603], [7.37, 5.43, 22.608], [6.898, 8.784, 17.055], [5.927, 8.934, 21.081], [2.482, 1.748, 15.44], [5.652, 5.415, 18.913], [2.119, 1.934, 22.614], [9.423, 7.177, 18.52], [9.645, 0.116, 18.514], [8.332, 3.747, 16.906], [2.12, 8.935, 22.614], [0.408, 8.863, 18.954], [3.264, 7.184, 22.191], [7.042, 0.184, 20.788], [4.512, 3.692, 20.604], [1.792, 0.184, 20.801], [3.199, 8.991, 18.848], [0.679, 1.934, 21.083], [3.851, 9.351, 14.036], [7.088, 5.436, 16.919], [3.09, 5.341, 18.829], [9.811, 8.93, 22.554], [8.516, 7.181, 22.18], [9.603, 3.688, 18.431], [7.369, 1.932, 22.602], [4.42, 0.159, 18.369], [4.364, 7.157, 18.501], [0.678, 8.933, 21.082], [1.78, 8.862, 17.401], [7.042, 3.684, 20.789], [8.774, 9.656, 16.017], [5.759, 3.732, 16.893], [0.533, 2.809, 13.503], [7.039, 7.182, 20.795], [3.264, 3.684, 22.19], [9.811, 5.432, 22.55], [8.515, 3.682, 22.178], [0.378, 5.463, 18.931], [8.26, 7.196, 16.798], [4.562, 5.435, 22.565], [8.379, 9.02, 18.578], [2.119, 5.435, 22.61], [4.432, 3.738, 18.451], [7.56, 1.721, 15.242], [8.379, 5.454, 18.642], [4.564, 8.937, 22.56], [5.925, 5.432, 21.086], [0.702, 0.296, 17.198], [2.359, -0.196, 14.752], [1.544, 1.924, 17.528], [0.295, 7.151, 16.943], [9.83, 8.152, 15.494], [2.818, 3.537, 14.923], [1.975, 4.952, 13.947], [3.227, 1.969, 18.232], [3.328, 4.398, 16.555], [1.513, 0.373, 13.079], [9.887, 4.992, 14.363]]}, "run_times": ["melt and quench of 2 cells with the learned potential PET-MAD, 64 runs (155 atoms): 1,915 to 4,981 s each on 4 vCPUs (AMD EPYC, Intel Xeon).", "r²SCAN relaxation, 128 runs (155 atoms): 108 to 999 s each on 16 vCPUs (AMD EPYC, Intel Xeon).", "HSE06 single point, 4 runs (155 atoms): 549 to 798 s each on 16 vCPUs (AMD EPYC, Intel Xeon)."]}